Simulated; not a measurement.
{"property": "XPS core-level shifts at a defect", "host": "α-quartz SiO₂", "formula": "SiO2", "space_group": "P3_221", "defect": "F on a site of O next to an interstitial H", "symbol": "F_O–H_i(0)", "charge": 0, "series": ["Core-level shifts of F in α-quartz SiO₂", "Core-level shifts of the host's atoms around a guest on a site of O next to an interstitial H in α-quartz SiO₂"], "method": "Every value is calculated by DFT, and not measured, in the plane-wave PAW program VASP 6.6.1. The cell has 144 sites, on a lattice from r²SCAN in our DFT code, with one mean-value k-point, a cutoff of 410 eV and the PAW files F, H, O and Si_GW. The start is the lowest state of this charge in an earlier search of many sites, shapes and spins, in r²SCAN and HSE06. Its relaxation is in the meta-GGA r²SCAN, as a closed shell. That state's bonds, charges and core levels are used to choose at most three atoms, within 5.5 Å of the defect. On that structure, r²SCAN, the screened hybrid HSE06 and the GGA PBEsol give each one's binding energy as the difference of two total energies (ΔSCF), without and with a whole core hole. Its electron leaves the cell, the valence electrons relax, and the atoms and the other core electrons are held. The hole has no spin, and there is no spin–orbit coupling. Such an energy holds a constant of the PAW file, so only its shift is given, from a reference in the same supercell. Our own code aligns each cell with the perfect one by its far atoms' core levels, and takes out the potential of a charged defect's images, as Kumagai and Oba's point charges (Phys. Rev. B 89, 195205) in the crystal's calculated static permittivity. Bader charges are from critic2, with the smooth valence density summed in the whole density's basins, so they can differ from all-electron ones. The warm-ups start from neutral atoms' density, which in a charged cell draws a harmless warning from VASP's mixer (BRMIX).", "definitions": "A positive shift is to a higher binding energy. It's that between two peaks of one sample, with one Fermi level, in the limit of few defects. A defect that moves the Fermi level also moves all the peaks together, which isn't counted. A charged defect's own potential is counted, with no screening by free carriers or by a nearby defect of the other sign. The initial-state part is from the Kohn–Sham core level in the ground state, and the screening part is the rest, which is negative where the electrons screen the hole better than at the reference. The final state is the one that an SCF with a closed shell reached, and there are no satellites, widths or intensities. Few atoms lie beside a dilute defect, so a shift doesn't show that its peak could be seen. A small v is a vacancy.", "lab_check": "This method missed its lab check, whose mark was a mean miss of 25%. On 36 shifts of a host's atom with one or two known bonds changed, r²SCAN's mean miss was 0.63 eV, or 56% of the measured shifts' mean size (59% in HSE06 and 52% in PBEsol). Of the 34 that were measured at 0.3 eV or more, it gave 33 the right sign and 1 almost no shift, but it gave the smaller shift of Si–H in silicon the wrong sign. All are lines of O, C, Si, Ge or As, so no metal's line was checked, and none was measured at a lone defect in a bulk crystal. They are of the same bond at a surface, at an interface or in a film, where its strain, screening and charge differ. Our shift was too large in 13 of the 14 where our defect was charged (mostly O–H), and too small in 15 of the 22 where it was neutral. On 6 shifts between two forms of a guest, mostly in heavily doped or implanted samples, r²SCAN's mean miss was 2.55 eV (89%), with every sign right. Most of that miss is from two shifts in SiO₂ between forms of opposite charge, which it made about 2.5 times too large.", "known_error": "In our tests in r²SCAN, a cell about twice as large moved 35 shifts at 16 charged defects by a mean 0.02 eV (1.5% of their mean size) and at most 0.08, and 12 shifts at 6 neutral ones by a mean 0.04 eV (6%) and at most 0.15, at a deep defect in silicon. A cutoff of 600 eV with harder PAW files for the light elements moved 20 shifts by a mean 0.01 eV (0.7%). Like atoms' core levels in the perfect cells differ by up to 0.04 eV, and mostly by under 0.01, so a shift of under 0.1 eV means little. Searching 61 defects again, with three times the random moves, found a lower state at 7 of their 183 stable charges (4%).", "notes": ["H has no core level.", "In our tests on a few gas molecules, the frozen core of this PAW file for Si made Si 2p shifts about 10% larger than all-electron ΔSCF's in PySCF with bonds to F or Cl, and about 20% with bonds to O."], "lines": [{"line": "F 1s", "atom": "F1", "which": "the defect's own F", "neighbours_in_r²SCAN": "1 Si at 1.59 Å", "Bader_charge_in_r²SCAN_e": -0.84, "against": "the line of F_O(+1) in the same crystal", "shift_eV": {"r²SCAN": -3.91, "HSE06": -3.93, "PBEsol": -3.79}, "agreement_between_methods": "The three methods agree on the sign. They span 0.14 eV, or 4% of their mean size.", "parts_in_r²SCAN_eV": {"initial_state": -4.1, "screening": 0.19}, "alignment_and_images_included_in_r²SCAN_eV": -0.74, "reference_sites_in_r²SCAN": [{"neighbours": "2 Si at 1.74 to 1.77 Å", "Bader_charge_e": -0.88}]}, {"line": "Si 2p", "atom": "Si3", "which": "the Si whose bonds the defect changes most, or one of several such, which is on or near a site of its own, 1.4 Å from the nearest part of the defect", "neighbours_in_r²SCAN": "1 H at 1.44 Å and 3 O at 1.60 to 1.63 Å", "Bader_charge_in_r²SCAN_e": 3.1, "against": "the line of Si in the perfect crystal", "shift_eV": {"r²SCAN": -0.96, "HSE06": -0.96, "PBEsol": -0.91}, "agreement_between_methods": "The three methods agree on the sign. They span 0.05 eV, or 5% of their mean size.", "parts_in_r²SCAN_eV": {"initial_state": -0.81, "screening": -0.15}, "alignment_and_images_included_in_r²SCAN_eV": -0.02, "reference_sites_in_r²SCAN": [{"neighbours": "4 O at 1.61 to 1.62 Å", "Bader_charge_e": 3.23}]}, {"line": "O 1s", "atom": "O7", "which": "of the O at and around the defect, the one with the largest initial-state shift, which is on or near a site of its own, 2.4 Å from the nearest part of the defect", "neighbours_in_r²SCAN": "2 Si at 1.59 to 1.60 Å", "Bader_charge_in_r²SCAN_e": -1.62, "against": "the line of O in the perfect crystal", "shift_eV": {"r²SCAN": -0.23, "HSE06": -0.23, "PBEsol": -0.21}, "agreement_between_methods": "The three methods agree on the sign. They span 0.02 eV, or 9% of their mean size.", "parts_in_r²SCAN_eV": {"initial_state": -0.24, "screening": 0.01}, "alignment_and_images_included_in_r²SCAN_eV": -0.02, "reference_sites_in_r²SCAN": [{"neighbours": "2 Si at 1.61 to 1.62 Å", "Bader_charge_e": -1.62}]}], "structure_in_r²SCAN": {"shape": "One F lies 0.32 Å from a 2-fold site of O, with 1 Si at 1.59 Å. One H lies between the sites, with 1 Si at 1.44 Å. Those two atoms are 4.28 Å apart.", "largest_force_eV_per_Å": 0.03, "nearest_and_most_shifted_atoms": {"columns": "atom, x, y and z (Å from the defect's middle), Bader charge (e), and initial-state shift (eV; F 1s, O 1s and Si 2p) from its own site in the perfect crystal, or for one of the defect's own atoms from its reference", "rows": ["F1 1.820 0.658 0.915 -0.84 -4.10", "H2 -1.820 -0.658 -0.915 -0.67 –", "Si3 -0.647 -0.120 -0.273 +3.10 -0.81", "Si4 2.717 -0.094 1.988 +3.24 +0.18", "O5 -2.937 -1.428 -2.864 -1.62 +0.01", "O6 -2.876 -2.761 -0.541 -1.62 -0.03", "O7 0.596 -0.945 -0.844 -1.62 -0.24", "O8 -0.843 -0.279 1.339 -1.60 -0.11", "O9 -0.530 1.453 -0.671 -1.61 -0.22", "O10 -2.418 1.169 -2.503 -1.62 -0.10", "O11 2.836 0.903 3.241 -1.61 +0.06", "Si12 -3.813 -2.070 -1.661 +3.23 +0.06", "O13 4.137 -0.391 1.298 -1.61 +0.12", "O14 -3.292 0.492 0.872 -1.62 -0.02", "O15 2.037 -1.464 2.474 -1.61 +0.14", "Si16 -2.370 -0.073 -3.538 +3.23 -0.01", "Si17 -1.422 2.220 -1.784 +3.23 -0.14", "Si18 1.329 -2.121 -1.631 +3.23 -0.19", "O19 2.333 -2.765 -0.558 -1.61 -0.22", "Si20 2.693 -4.147 0.165 +3.23 -0.15"]}, "references": {"F_O(+1)": "One F lies on a 2-fold site of O, with 2 Si at 1.74 to 1.77 Å."}, "primitive_cell_Å": ["4.9192 0.0000 0.0000", "-2.4596 4.2602 0.0000", "0.0000 0.0000 5.4160"], "supercell_matrix": [[-2, 1, 0], [-2, -3, 0], [2, 1, 2]], "nearest_image_Å": 13}, "run_times": ["r²SCAN relaxation in VASP, with core levels and a triplet's single point, 2 runs (144 to 145 atoms): 1,178 to 1,418 s each on 16 vCPUs (AMD EPYC).", "r²SCAN relaxation of the perfect cell in VASP, with core levels and Bader charges (144 atoms): 271 s on 16 vCPUs (Intel Xeon).", "r²SCAN single point in VASP, and its Bader charges in critic2, 3 runs (144 to 145 atoms): 191 to 282 s each on 16 vCPUs (AMD EPYC).", "r²SCAN single points without a core hole and with each, in VASP, from a semilocal warm-up, 4 runs (144 to 145 atoms): 193 to 752 s each on 16 vCPUs (AMD EPYC, Intel Xeon).", "HSE06 single point without a core hole, in VASP, from a semilocal warm-up, 3 runs (144 to 145 atoms): 603 to 758 s each on 16 vCPUs (AMD EPYC).", "HSE06 single point with a core hole, in VASP, from a semilocal warm-up, 6 runs (144 to 145 atoms): 579 to 1,044 s each on 16 vCPUs (AMD EPYC, Intel Xeon).", "PBEsol single points without a core hole and with each, in VASP, from a semilocal warm-up, 4 runs (144 to 145 atoms): 118 to 372 s each on 16 vCPUs (AMD EPYC).", "PBEsol single point without a core hole, in VASP, from a semilocal warm-up (144 atoms): 74 s on 16 vCPUs (Intel Xeon)."]}